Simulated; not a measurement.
{"formula": "K2CdO2", "space_group": "Pbcn", "property": "effective masses", "method": {"name": "r²SCAN without spin–orbit coupling or phonons, as the bare bands' conductivity masses, averaged over each edge's carriers at 300 K", "program": "The DFT code and BoltzTraP2 26.3.1", "known_error": "We have no test on bands as narrow as its holes', whose masses depend strongly on the functional, and whose real carriers often hop as small polarons, while in our tests the electrons' masses of 12 semiconductors were 8% off HSE06's."}, "notes": ["A carrier's mass is the harmonic mean over directions.", "The distance to the next band is the least at one k-point, among the states within 0.1 eV of the edge.", "Coordinates of k are in the reciprocal axes of the conventional cell.", "The remaining notes are on the crystal's structure and ground state.", "The gap of an oxide of Zn, Cd, In or tetravalent Sn in r²SCAN is often half the real one."], "caution": "The crystal's structure or ground state is in some doubt; see the notes after the results.", "values": {"electron_mass_mₑ": 0.43, "electron_masses_by_direction_mₑ": {"along c": 0.38, "along b": 0.44, "along a": 0.47}, "electron_density_of_states_mass_mₑ": 0.42, "effective_density_of_conduction_states_at_300_K_per_cm3": 6.8e+18, "conduction_bottom_at": "Γ", "distance_to_the_next_conduction_band_eV": 1.34, "hole_mass_mₑ": 7.3, "hole_masses_by_direction_mₑ": {"along c": 4.8, "along b": 7.2, "along a": 16}, "hole_density_of_states_mass_mₑ": 12, "effective_density_of_valence_states_at_300_K_per_cm3": 1e+21, "valence_top_at": "zone-boundary point k = (0.5, 0.5, 0)", "distance_to_the_next_valence_band_eV": 0.0}, "structure": {"cell": {"a": 9.974, "b": 6.173, "c": 6.196}, "sites": [["K", "8d", 0.1554, 0.102, 0.1087], ["Cd", "4c", 0, 0.5388, 0.25], ["O", "8d", 0.0992, 0.3003, 0.4794]], "relaxed_in": "r²SCAN", "starting_structure": "a measured one from the Crystallography Open Database"}, "ground_state": {"method": "r²SCAN", "program": "dft", "energy_above_hull_meV_per_atom": 0, "magnetic_order": "none"}, "notes_on_the_results": {"notes": ["Two bands meet at the valence top.", "The remaining notes are on the crystal's structure and ground state.", "Learned potentials relaxed some other structures of this formula and put them higher, and DFT didn't calculate them, so one may still be lower."]}, "run_times": {"this_property": ["r²SCAN single point with band energies, 6 runs (20 atoms, 24 k-points): from 9 s (bands at 36 k-points) to 43 s (bands at 320 k-points) on 16 vCPUs (AMD EPYC), summing to 2.3 min.", "r²SCAN single point with band energies (20 atoms, 24 k-points, bands at 1 k-point): 14 s on 4 vCPUs (AMD EPYC).", "BoltzTraP2, band interpolation and Boltzmann transport (20 atoms, 9 bands, 495 irreducible k-points): 18 s on 4 vCPUs (AMD EPYC).", "Together these used 39 vCPU-minutes."]}}